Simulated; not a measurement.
{"formula": "Hf3Rh2Pd2", "space_group": "C2/m", "property": "orbital make-up of the electronic states", "method": {"name": "r²SCAN, with Löwdin's projections of the states", "program": "our DFT code", "known_error": "In our tests on 61 crystals, our DFT code and VASP agreed within 0.05 eV on a centre and 1 point on a share nine times in ten, but another choice of orbitals often changes a share by 10 to 60% of itself, and typically moves a centre by 0.1 eV, or by 0.3 for an early metal's d and 0.7 for a metal's p."}, "notes": ["Our DFT code projects the states on free atoms' orbitals, made orthogonal by Löwdin's method, and our own script averages over energy, so counts and shares are approximate.", "A shell's centre is the mean energy of the middle 80% of its filled states, over all its element's atoms, and its marks are the means around their 10% and 90% points. Its count includes its share of the bonds, so a formally empty shell has one too.", "Energies are from the Fermi level, and states are counted down to −12 eV, or −17 for Hf 5d. A shell may have gaps between its marks, so its centre is a mean and needn't be a level. Weight in a distant band can pull a mark far out, and the centre too.", "Densities of states are of both spins, and are converged to about 5%, except beside narrow peaks and in dips. Those at the Fermi level are averaged over about 0.1 eV, so beside a steep edge they take in its tail.", "The rest of the states lies in shells that aren't named, such as most elements' outer s, or in no orbital, as between the atoms. Most metals' empty p shells aren't projected on, so their neighbours' counts and shares take in part of that weight.", "These states are calculated without spin–orbit coupling, which would split Hf 5d."], "structure": {"cell": {"a": 8.741, "b": 4.091, "c": 6.94, "beta": 104.79}, "sites": [["Hf", "2a", 0, 0, 0], ["Hf", "4i", 0.3927, 0, 0.2889], ["Rh", "4i", 0.304, 0, 0.8756], ["Pd", "4i", 0.1319, 0, 0.4238]], "relaxed_in": "r²SCAN", "starting_structure": "a calculated one from the Alexandria database"}, "values": {"filled_shells": {"Hf 5d": {"electrons_per_atom": 2.9, "centre_eV": -3.07, "lower_mark_eV": -5.1, "upper_mark_eV": -0.6}, "Rh 4d": {"electrons_per_atom": 8.3, "centre_eV": -3.22, "lower_mark_eV": -4.8, "upper_mark_eV": -1.7}, "Pd 4d": {"electrons_per_atom": 9.2, "centre_eV": -3.67, "lower_mark_eV": -5.0, "upper_mark_eV": -2.1}}, "states_at_the_fermi_level_per_eV_per_atom": 0.49, "mean_states_per_eV_per_atom_in_ranges_from_the_fermi_level": {"−1.5 to 0 eV": 0.51, "−0.3 to 0 eV": 0.42, "0 to 0.3 eV": 0.59, "0 to 1.5 eV": 0.79}, "shares_at_the_fermi_level_percent": {"Hf 5d": 50, "Rh 4d": 19, "Pd 4d": 9, "the rest": 23}, "states_at_the_fermi_level_per_eV_per_atom_of_its_element": {"Hf 5d": 0.56, "Rh 4d": 0.32, "Pd 4d": 0.15}}, "ground_state": {"method": "r²SCAN", "program": "our DFT code", "energy_above_hull_meV_per_atom": 93, "magnetic_order": "none"}, "notes_on_the_results": {"notes": ["Within 1.5 eV of the Fermi level the density of states, per eV and atom and averaged over about 0.1 eV, is highest (1.13) at +0.95 eV. Within 1.5 eV of the Fermi level it is lowest (0.38) at −0.35 eV."]}, "run_times": {"this_property": ["Our DFT code, r²SCAN single point with density of states (7 atoms, 600 k-points, 3,240-point k-mesh for the density of states): 59 s on 16 vCPUs (AMD EPYC)."]}}